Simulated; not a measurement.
{"formula": "BaSm2CuO5", "space_group": "Pnma", "property": "the electronic and static permittivities, Born charges and optical vibrations at Γ", "method": {"name": "the dielectric response, starting from the crystal as relaxed in r²SCAN", "program": "our DFT code", "run_in": "r²SCAN, with HSE06's ε∞", "by_quantity": ["birefringence: HSE06, on the structure from r²SCAN, of the electrons alone, at long wavelengths; in size", "electronic permittivity: HSE06, on the structure from r²SCAN", "refractive index: HSE06, on the structure from r²SCAN, of the electrons alone, at long wavelengths"], "in_general": "Perturbation theory gives the electronic permittivity and, except in most magnets, the Born charges. Where it can't take the ground state's functional, another stands in. Harmonic vibrations give the ions' part. Against measurements, r²SCAN's electronic permittivity was typically 5% off (HSE06's 2%), at worst 31% high or 66% low, and the top frequency 3%. Across 120 crystals, r²SCAN's static permittivity was typically 4% off below 20, and 21% above. Our DFT code gives the electrons' response and force constants. A repeat uses VASP. Our own scripts take slopes where runs give only forces or Berry phases, impose symmetry and sum rules, find the modes, and apply Gonze and Lee's formulas.", "caveats": ["Our PAW files hold the 4f electrons of Sm in the core, as those of a trivalent ion, so its 4f moments and levels are left out unless a method treats that shell by name."]}, "caution": "Some of these results are doubtful; see the notes after them.", "structure": {"cell": {"a": 12.366, "b": 5.757, "c": 7.298}, "sites": [["Ba", "4c", 0.0935, 0.25, 0.0679], ["Sm", "4c", 0.2118, 0.25, 0.6123], ["Sm", "4c", 0.4256, 0.25, 0.895], ["Cu", "4c", 0.3391, 0.25, 0.2823], ["O", "4c", 0.4019, 0.25, 0.5751], ["O", "8d", 0.0675, 0.5111, 0.6678], ["O", "8d", 0.2277, 0.0083, 0.349]], "relaxed_in": "r²SCAN", "starting_structure": "a measured one from the Crystallography Open Database"}, "values": {"electronic_permittivity": "4.31 (in HSE06, on the structure from r²SCAN)", "static_permittivity": 19.0, "refractive_index": "2.077 (in HSE06, on the structure from r²SCAN)", "birefringence": "0.064 (in HSE06, on the structure from r²SCAN)", "lowest_optical_vibration_at_Γ_in_cm⁻¹": "58 (in r²SCAN)", "highest_vibration_at_Γ_without_the_longitudinal_shift_in_cm⁻¹": "592 (in r²SCAN)", "highest_vibration_at_Γ_with_the_longitudinal_shift_in_cm⁻¹": 600}, "notes_on_the_results": {"notes": ["Our DFT code calculated the vibrations at Γ and the Born charges in r²SCAN, from the forces and the Berry phases with atoms moved, for the relaxed crystal, in its magnetic order. Perturbation theory here doesn't take that functional with spin, so the electronic permittivity is HSE06's, on the same structure. The field's k-mesh was a little too coarse. So the response is corrected by half of the change that PBEsol+U shows from that mesh to a converged one, since HSE06's electronic permittivity changed by about that share in our tests. Uncorrected, its mean is 4.29. In our tests HSE06's electronic permittivity was 5% below the measured one in MnO, and 7 to 25% below PBEsol+U's in four oxides.", "Electronic permittivity ε∞, with the ions held: 4.42 along a, 4.36 along b and 4.16 along c, with a mean of 4.31. Well below the gap and above the vibrations, the mean gives a refractive index of 2.077, and the birefringence is 0.064.", "Born charges in e, as means over directions, with their range over an element's sites: Ba +2.79, Sm +3.80 to +4.16, Cu +1.65, O −2.66 to −2.41.", "Static permittivity, with the ions free and the cell held: 17.4 along a, 19.9 along b and 19.8 along c, with a mean of 19.0. Of the 14.7 that the ions add to the mean, 1.77 comes from the vibration at 82 cm⁻¹ (kinetic energy 62% Ba and 23% O), 1.66 from that at 261 cm⁻¹ (55% O, 27% Sm and 17% Cu) and 1.48 from that at 199 cm⁻¹ (48% O, 27% Cu and 25% Sm). The polar vibrations' mean frequency, weighted by what each adds and taken over inverse squares, is 138 cm⁻¹.", "Optical vibrations at Γ, without the longitudinal shift, run from 58 to 592 cm⁻¹, and number 105. The lowest one's kinetic energy is 70% Ba and 23% Sm, and the highest one's 100% O. With the field that a long polar wave brings, the highest frequency in any direction is 600 cm⁻¹.", "For comparison, the crystal was relaxed again and calculated wholly in PBEsol, with a U of 7 eV on Cu. Its volume there is 1.7% smaller. That gives a mean electronic permittivity of 5.37 and a static one of 21.6, with the lowest vibration at 55 cm⁻¹."], "on_the_method": {"caveats": ["Our DFT code calculated the vibrations at Γ and the Born charges in r²SCAN, from the forces and the Berry phases with atoms moved, for the relaxed crystal, in its magnetic order. Perturbation theory here doesn't take that functional with spin, so the electronic permittivity is HSE06's, on the same structure. The field's k-mesh was a little too coarse. So the response is corrected by half of the change that PBEsol+U shows from that mesh to a converged one, since HSE06's electronic permittivity changed by about that share in our tests. Uncorrected, its mean is 4.29. In our tests HSE06's electronic permittivity was 5% below the measured one in MnO, and 7 to 25% below PBEsol+U's in four oxides."]}}, "run_times": {"this_calculation": ["Our DFT code, r²SCAN finite-difference Γ-point phonons with their ground state (36 atoms, 36 k-points, spin-polarised): 57 min on 16 vCPUs (AMD EPYC).", "Our DFT code, r²SCAN single point with Berry-phase polarisation, 33 runs (36 atoms, 60 k-points, spin-polarised): 2.8 to 9.8 min each on 16 vCPUs, summing to 2.9 h.", "Our DFT code, HSE06 single point (36 atoms, 12 k-points, spin-polarised): 17 min on 16 vCPUs (Intel Xeon).", "Our DFT code, HSE06 DFPT permittivity and Born charges with their ground state (36 atoms, 12 k-points, spin-polarised): 51 min on 32 vCPUs (Intel Xeon).", "Our DFT code, PBEsol+U single point, 2 runs (36 atoms, 16 k-points, spin-polarised): 69 to 79 s each on 4 vCPUs (AMD EPYC).", "Our DFT code, PBEsol+U single point, 2 runs (36 atoms, 105 k-points, spin-polarised): 62 s to 1.8 min each on 16 vCPUs.", "Our DFT code, PBEsol+U search for the lowest filling of the orbitals (36 atoms, 6 k-points, spin-polarised, light settings): 38 s on 4 vCPUs (AMD EPYC).", "Our DFT code, PBEsol+U single point with band energies, 6 runs (36 atoms, 105 k-points, spin-polarised): from 1.8 min (bands at 18 k-points) to 6.6 min (bands at 60 k-points) on 16 vCPUs, summing to 22 min.", "Our DFT code, PBEsol+U DFPT permittivity and Born charges with their ground state, 2 runs (36 atoms, spin-polarised): 4.2 min (12 k-points) and 15 min (36 k-points, 144-point k-mesh for the field's response in a reduced basis) on 16 vCPUs (AMD EPYC).", "Our DFT code, PBEsol+U relaxation (36 atoms, 16 k-points, spin-polarised, 7 steps): 2.5 min on 16 vCPUs (AMD EPYC).", "Our DFT code, PBEsol+U DFPT Γ-point phonons, permittivity and Born charges with their ground state (36 atoms, 36 k-points, 144-point k-mesh for the field's response in a reduced basis, spin-polarised): 3.0 h on 16 vCPUs (Intel Xeon).", "Together these used 153 vCPU-hours."]}}